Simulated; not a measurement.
{"formula": "NiAu2GaO6", "space_group": "C2/c", "property": "lattice thermal conductivity", "of": {"temperature_K": 600}, "method": {"name": "the phonons' Boltzmann equation with three-phonon, four-phonon and isotope scattering but none by spins, and wave-like tunnelling between branches, on forces from r²SCAN+U", "program": "The DFT code, phono3py 4.13 and FourPhonon 1.3, with our own scripts for the force constants", "known_error": "In our test of r²SCAN near 300 K on 44 crystals that are bonded in three dimensions, it lay typically 13% above single crystals' measured values and 50% above polycrystals', and one in ten was off by a factor of 2. None of those was a metal or a magnet, or held hydrogen."}, "notes": ["The crystal is taken as perfectly ordered, and any mixing of its elements on one kind of site, as in a solid solution, would usually lower the conductivity, and greatly if their masses differ widely.", "The conductivity is a mean over directions, for the perfect lattice as it is at 0 K, whether or not that survives to this temperature.", "The force constants were fitted to the forces in 36 randomly displaced supercells, with Born charges found by perturbation theory with PBEsol+U, on the crystal as relaxed in that, with a U of 6.2 eV on Ni.", "The forces are those of the antiferromagnetic state that was calculated, at 0 K. Heat that the spins carry is left out, and so is their scattering of phonons. That scattering would lower the lattice's part, above all where the spins are disordered. In our test at 300 K, MnF₂, MnO and MnTe, and NiO and Fe₂O₃ with a U, came out at 0.7 to 1.4 times their measured conductivities, but Cr₂O₃ at 3.4 times.", "The strongest bonds set the cubic forces' share, which says little of a loosely held atom.", "The carriers' medians are weighted by the heat that each mode carries, and that of the free path needn't be the product of the other two. These medians follow whichever modes still carry the heat, so more scattering can raise them.", "The carriers' speed along a direction is only its part that way, and the figures that name no direction are of the mean.", "Branches are counted from the lowest at each wavevector.", "The phonons' mesh has 294 wavevectors, and a listed mode's share of the heat is that of all its equivalent wavevectors together. The modes nearest Γ also stand for the longer waves that the mesh misses, so their shares, and those of the lowest frequencies, depend on the mesh.", "Tunnelling between branches is in the conductivity, and is left out of the shares of the heat and of the medians.", "The heat capacity and the diffusivity too are the vibrations' alone.", "Wavevectors q are in the reciprocal axes of the conventional cell.", "The values leave out spin–orbit coupling.", "The remaining notes are on the crystal's structure and ground state.", "In our tests on oxides, the gap in r²SCAN with a U missed measured ones by 0.5 eV on average, and was about as often too wide as too narrow.", "r²SCAN+U can choose the wrong magnetic order, or give one to a crystal that really has none."], "structure": {"cell": {"a": 11.226, "b": 7.268, "c": 5.643, "beta": 102}, "sites": [["Ni", "4e", 0, 0.112, 0.25], ["Au", "8f", 0.2418, 0.3628, 0.2415], ["Ga", "4e", 0, 0.7031, 0.25], ["O", "8f", 0.0715, 0.2965, 0.0991], ["O", "8f", 0.0857, 0.0778, 0.6281], ["O", "8f", 0.169, 0.3843, 0.7152]], "relaxed_in": "r²SCAN+U (U = 2.4 eV on Ni)", "starting_structure": "a calculated one from the Alexandria database"}, "values": {"conductivity_W_per_m_K": 5.7, "conductivity_by_axis_W_per_m_K": {"a": 6.4, "b": 6.9, "c": 3.5}, "principal_conductivities_W_per_m_K": [3.4, 6.8, 6.9], "isotopically_pure_conductivity_W_per_m_K": 5.7, "conductivity_in_100_nm_grains_W_per_m_K": 4.1, "conductivity_by_axis_within_one_100_nm_grain_W_per_m_K": {"a": 4.4, "b": 5.0, "c": 2.6}, "frequency_below_which_heat_is_carried_in_100_nm_grains_cm-1": {"50%": 73, "90%": 160}, "percent_of_heat_by_the_lowest_three_branches_in_100_nm_grains": 67, "lattice_thermal_diffusivity_mm2_per_s": 1.7, "isochoric_heat_capacity_MJ_per_m3_K": 3.39, "heat_carriers": {"median_free_path_nm": 32, "median_speed_km_per_s": 2.9, "median_lifetime_ps": 9.5, "percent_of_heat_capacity_that_carries_half_the_heat": 0.73}, "heat_carriers_along_the_best_direction": {"median_speed_km_per_s": 2.1, "median_lifetime_ps": 8.2, "percent_of_heat_capacity_that_carries_half_the_heat": 0.58}, "heat_carriers_along_the_worst_direction": {"median_speed_km_per_s": 1.6, "median_lifetime_ps": 8.2, "percent_of_heat_capacity_that_carries_half_the_heat": 0.59}, "frequency_below_which_heat_is_carried_cm-1": {"50%": 63, "90%": 137}, "percent_of_heat_by_frequency_cm-1": {"0 to 20": 3, "20 to 40": 23, "40 to 60": 22, "60 to 80": 20, "80 to 100": 13, "100 to 120": 6, "120 to 140": 3, "140 to 160": 3, "160 to 180": 2, "over 180": 5}, "percent_of_heat_by_branch": {"1": 27, "2": 27, "3": 22, "4": 6, "5": 3, "6": 1, "7 to 60": 14}, "modes_that_carry_the_most_heat": [{"branch": 3, "at": "q = (0, 1/7, 1/7)", "equivalent_wavevectors": 4, "frequency_cm-1": 49, "speed_km_per_s": 5.0, "lifetime_ps": 18, "percent_of_heat": 3.3}, {"branch": 2, "at": "q = (0, 0, 1/7)", "equivalent_wavevectors": 2, "frequency_cm-1": 24, "speed_km_per_s": 3.6, "lifetime_ps": 56, "percent_of_heat": 3.2}, {"branch": 3, "at": "q = (0, 1/7, 0)", "equivalent_wavevectors": 2, "frequency_cm-1": 40, "speed_km_per_s": 6.0, "lifetime_ps": 26, "percent_of_heat": 2.8}, {"branch": 2, "at": "q = (0, 1/7, 0)", "equivalent_wavevectors": 2, "frequency_cm-1": 23, "speed_km_per_s": 3.5, "lifetime_ps": 69, "percent_of_heat": 2.6}, {"branch": 3, "at": "q = (1/3, 0, 0)", "equivalent_wavevectors": 2, "frequency_cm-1": 67, "speed_km_per_s": 6.2, "lifetime_ps": 12, "percent_of_heat": 2.5}, {"branch": 3, "at": "q = (1/3, 1/7, 0)", "equivalent_wavevectors": 4, "frequency_cm-1": 76, "speed_km_per_s": 5.7, "lifetime_ps": 9.6, "percent_of_heat": 2.5}, {"branch": 2, "at": "q = (1/3, 1/7, 0)", "equivalent_wavevectors": 4, "frequency_cm-1": 44, "speed_km_per_s": 3.6, "lifetime_ps": 21, "percent_of_heat": 2.2}, {"branch": 1, "at": "q = (0, 0, 1/7)", "equivalent_wavevectors": 2, "frequency_cm-1": 17, "speed_km_per_s": 2.4, "lifetime_ps": 82, "percent_of_heat": 2.1}], "heat_capacity_weighted_anharmonic_linewidth_percent_of_frequency": 3.4, "cubic_forces_at_classical_thermal_displacements_percent_of_harmonic": 18, "four_phonon_percent_of_heat_carrying_phonons_scattering": 7, "tunnelling_percent_of_conductivity": 8}, "ground_state": {"method": "r²SCAN+U", "program": "dft", "energy_above_hull_meV_per_atom": 113, "magnetic_order": "antiferromagnetic"}, "notes_on_the_results": {"notes": ["The direction of the lowest principal value lies 8° from c.", "The conductivity would be 8% higher without four-phonon scattering, and unchanged in the relaxation-time approximation.", "Our own correction for the longest sound waves, which phono3py's mesh samples poorly, gives 14% of the conductivity.", "The grains' walls are taken to scatter every phonon. The conductivity in grains includes 0.46 W/(m K) of tunnelling, which was calculated again with the walls' scattering added to the modes' widths. The values by axis within one grain include tunnelling.", "Tunnelling isn't calculated again for the mean values without four-phonon scattering and with one isotope of each element, but is held at 0.45 W/(m K).", "By the fitted force constants, the lowest optical mode at Γ is 79 cm⁻¹, moving the atoms mostly along b, with 81% of its kinetic energy on Au and 13% on O; and the lowest mode of the waves that double the cell, at q = (1/2, 1/2, 0), is 53 cm⁻¹, moving the atoms mostly along c, with 51% of its kinetic energy on Au, 20% on O, 15% on Ga and 14% on Ni. A mode can be low because its atoms are heavy, so these shares needn't show which atom is held most loosely.", "A separate calculation of its harmonic spectrum, by frozen waves, found no imaginary mode at its own wavevectors."]}, "run_times": {"this_property": ["Drawing of randomly displaced supercells: 5 s on 4 vCPUs (AMD EPYC).", "r²SCAN+U single point, 40 runs (spin-polarised): from 99 s (120 atoms, 6 k-points) to 11 min (200 atoms, 8 k-points) on 16 vCPUs (Intel Xeon), summing to 3.2 h.", "PBEsol+U single point, 4 runs (40 atoms, spin-polarised): from 15 s (24 k-points) to 70 s (105 k-points) on 16 vCPUs (Intel Xeon), summing to 2.5 min.", "PBEsol+U search for the lowest filling of the orbitals (40 atoms, 6 k-points, spin-polarised, light settings): 42 s on 4 vCPUs (Intel Xeon).", "PBEsol+U relaxation (40 atoms, 40 k-points, spin-polarised, 6 steps): 63 s on 16 vCPUs (Intel Xeon).", "PBEsol+U single point with band energies, 3 runs (40 atoms, 105 k-points, spin-polarised): from 70 s (bands at 11 k-points) to 2.1 min (bands at 87 k-points) on 16 vCPUs (Intel Xeon), summing to 4.5 min.", "PBEsol+U DFPT permittivity and Born charges with their ground state (40 atoms, 105 k-points, further k-points of its own for the field's response, spin-polarised): 16 min on 16 vCPUs (Intel Xeon).", "phono3py and FourPhonon, phonon Boltzmann transport with three-phonon scattering and randomly sampled four-phonon processes, after a fit of force constants to given forces (20 atoms, 294 three-phonon q-points): 5.0 min on 16 vCPUs (AMD EPYC).", "Together these used 59 vCPU-hours."]}}